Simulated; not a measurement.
{"formula": "NiCrO4", "space_group": "Cmcm", "property": "magnetic ground state among collinear orders", "method": {"name": "r²SCAN+U (U = 2.4 eV on Ni and 1 eV on Cr)", "program": "dft", "known_error": "On oxides and halides with a U in our tests, it told rightly whether a magnet has a net moment or is an antiferromagnet in 158 of 184, missed measured ordered moments by 0.3 μB on average, and gave an order to 10 of 11 that really have none."}, "notes": ["The moments are spins alone, and a site's is that within a sphere whose radius is about 0.4 of its atom's shortest bond.", "In our tests on oxides of divalent Mn or Ni, the gap in r²SCAN with a U was mostly too narrow, by up to 1.8 eV."], "caution": "Some of these results are doubtful; see the notes after them.", "structure": {"cell": {"a": 5.466, "b": 8.221, "c": 6.171}, "sites": [["Ni", "4a", 0, 0, 0], ["Cr", "4c", 0, 0.3578, 0.25], ["O", "8f", 0, 0.2438, 0.0383], ["O", "8g", 0.254, 0.4746, 0.25]], "relaxed_in": "r²SCAN+U (U = 2.4 eV on Ni and 1 eV on Cr)", "starting_structure": "a measured one from the Crystallography Open Database"}, "values": {"magnetic_order": "antiferromagnetic", "kind_of_order_is_decided_in_this_method": true, "net_moment_μB_per_formula_unit": 0.0, "site_moments_μB": {"Ni": [1.67, -1.67]}, "list_of_orders": [{"order": "the ground state's order (spins opposed in all of the Ni–Ni pairs at 3.09 Å and all at 4.94 Å)", "energy_meV_per_magnetic_atom": -6.3}, {"order": "spins opposed in all of the Ni–Ni pairs at 3.09 Å and half at 4.94 Å", "energy_meV_per_magnetic_atom": -6.2}, {"order": "spins opposed in all of the Ni–Ni pairs at 3.09 Å and none at 4.94 Å", "energy_meV_per_magnetic_atom": -5.9}, {"order": "spins opposed in half of the Ni–Ni pairs at 3.09 Å and none at 4.94 Å", "energy_meV_per_magnetic_atom": -3.3}, {"order": "parallel spins", "energy_meV_per_magnetic_atom": 0}]}, "ground_state": {"method": "r²SCAN+U", "program": "dft", "energy_above_hull_meV_per_atom": 0}, "notes_on_the_results": {"notes": ["By their coarse meshes of k-points, the list's energies can be several meV off.", "Spins are opposed in all of the Ni–Ni pairs at 3.09 Å. The spins form alternating (011) layers, 2.5 Å apart.", "This is the lowest state found from ten collinear starts. The list's distances and energies, per Ni, are from rougher runs with fewer k-points, on the structure relaxed from parallel spins. With the full k-points, and relaxed only where that promised a gain, this state lies 6.3 meV per Ni below parallel spins. The list leaves out further states, from −1.9 up."]}}